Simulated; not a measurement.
{"formula": "DyNi2Ga3", "space_group": "P6/mmm", "property": "dilute substitutional solute", "of": {"solute": "W"}, "method": {"name": "r²SCAN supercell, relaxed in a fixed cell and corrected for its strain", "program": "our DFT code", "known_error": "In pure non-magnetic metals, plain r²SCAN missed 22 measured heats of solution by 0.13 eV on average and up to 0.5, 32 changes of volume by 0.6 Å³ and up to 3.8, with transition metals' the worst, and 18 bindings with a vacancy by 0.07 eV and up to 0.2, and all three heats at saturation were 0.3 to 0.7 eV too high; no compound was checked."}, "notes": ["One atom of W took the place of one of Ga or Dy or Ni in a supercell of 54 atoms that repeats every 9.8 Å, and the atoms were relaxed in the fixed cell. Each of five unlike sites was calculated.", "An element's sites are numbered in the order in which the structure lists them.", "The remaining notes are on the crystal's structure and ground state.", "Dy is calculated as trivalent, with its 4f electrons held in the core, so their moment and levels are left out. Its PAW file is pslibrary's, regenerated with an added f projector that was set by agreement with VASP."], "structure": {"cell": {"a": 8.911, "c": 4.023}, "sites": [["Dy", "1a", 0, 0, 0], ["Dy", "2d", "1/3", "2/3", 0.5], ["Ni", "6l", 0.1827, 0.3654, 0], ["Ga", "3f", 0.5, 0, 0], ["Ga", "6k", 0.2925, 0, 0.5]], "relaxed_in": "r²SCAN", "starting_structure": "a calculated one from the Materials Project"}, "values": {"replaces": "Ga", "site": ["Ga", "3f", 0.5, 0, 0], "heat_of_solution_from_its_element_eV": 1.31, "chemical_potential_of_the_replaced_atom_for_that_heat_from_its_element_eV": -0.51, "heat_of_solution_at_saturation_eV": 1.31, "change_of_volume_Å3_per_solute_atom": 3.6}, "ground_state": {"method": "r²SCAN", "program": "our DFT code", "energy_above_hull_meV_per_atom": 7, "magnetic_order_without_4f_moments": "none"}, "notes_on_the_results": {"notes": ["Its heat of solution on Ga1 is 1.31 eV, counted from bcc W (space group Im-3m). That is for the growth of the host that favours the solute most, with a chemical potential, counted from the element at 0 K, of −0.51 eV for Ga, in equilibrium with solid Ni₂Ga₃ from the Materials Project, solid Dy₂Ni₃Ga₅ from Alexandria and solid DyNi₃Ga₂ from the Materials Project. The heat would be 1.57 eV on Ga2, 2.20 eV on Dy1, 2.53 eV on Ni and 3.33 eV on Dy2, in the growth that favours each. None of the compounds of W that were calculated would form first in that growth, so the heat at saturation is the same. The higher the heat at saturation, the less dissolves.", "With the W on Ga1, relaxing moves the nearest atoms: 4 Ni by 0.05 Å outwards; 4 Ga by 0.05 Å inwards. The W stays on the site, and as nearest neighbours has 4 Ni at 2.50 Å and 4 Ga at 2.68 Å. By the cell's stress and the host's bulk modulus, each atom of W would swell the crystal by 3.6 Å³, or 23% of a mean atom's volume. The W has next to no moment.", "On Ga2 the W would change the volume by +4.5 Å³, has next to no moment, and has 4 Ni at 2.49 Å and 4 Ga at 2.58 to 2.73 Å. On Dy1 it would change the volume by −7.3 Å³, ends 0.59 Å off the site, has next to no moment, and has 6 Ni at 2.66 Å and 6 Ga at 2.94 Å. On Ni it would change the volume by +12.2 Å³, has next to no moment, and has 6 Ga at 2.53 to 2.59 Å, 2 Ni at 2.77 Å and 1 Dy at 2.85 Å. On Dy2 it would change the volume by −12.3 Å³, has a moment of 1.06 μB, and has 6 Ni at 3.02 Å and 12 Ga at 3.10 to 3.22 Å.", "No site between the atoms was calculated. Each cell was relaxed again after the W had been pushed 0.3 Å off its place, so that no symmetry could hold it. That lowered the cell's energy by 0.13 eV for the lone W on Dy1, and the results above are for that form. A lower form may still have been missed. Zero-point motion and the entropy of vibrations are left out. The 4f electrons of Dy are held in the core, so their moments are left out, and their number can't change."]}, "run_times": {"this_property": ["Choice of a supercell: 2 s on 16 vCPUs (AMD EPYC).", "Our DFT code, r²SCAN single point, 15 runs: from 45 s (54 atoms, 3×3×3 k-mesh, spin-polarised) to 7.8 min (54 atoms, 176 k-points) on 16 vCPUs (Intel Xeon), summing to 51 min.", "Our DFT code, r²SCAN relaxation in a fixed cell, 17 runs (54 atoms, 3×3×3 k-mesh): from 29 s (6 steps) to 7.6 min (spin-polarised, 6 steps) on 16 vCPUs (Intel Xeon), summing to 33 min.", "Together these used 22 vCPU-hours.", "Its runs, timed or not, include those on the perfect crystal, but not any shared ones behind its elements' energies and its competing phases."]}}